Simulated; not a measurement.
{"formula": "MgPt2Zn", "space_group": "P4/mmm", "property": "orbital make-up of the electronic states", "method": {"name": "r²SCAN, with Löwdin's projections of the states", "program": "our DFT code", "known_error": "In our tests on 61 crystals, our DFT code and VASP agreed within 0.05 eV on a centre and 1 point on a share nine times in ten, but another choice of orbitals often changes a share by 10 to 60% of itself, and typically moves a centre by 0.1 eV, or by 0.3 for an early metal's d and 0.7 for a metal's p."}, "notes": ["Our DFT code projects the states on free atoms' orbitals, made orthogonal by Löwdin's method, and our own script averages over energy, so counts and shares are approximate.", "A shell's centre is the mean energy of the middle 80% of its filled states, over all its element's atoms, and its marks are the means around their 10% and 90% points. Its count includes its share of the bonds, so a formally empty shell has one too.", "In our tests against measurement (in arXiv:1505.05245 and arXiv:2007.11150), r²SCAN put the d states of Zn and Cd 1.6 to 3.2 eV too high.", "Energies are from the Fermi level, and states are counted down to −12 eV, or −17 for Zn 3d. A shell may have gaps between its marks, so its centre is a mean and needn't be a level. Weight in a distant band can pull a mark far out, and the centre too.", "Densities of states are of both spins, and are converged to about 5%, except beside narrow peaks and in dips. Those at the Fermi level are averaged over about 0.1 eV, so beside a steep edge they take in its tail.", "These states are calculated without spin–orbit coupling, which would split Pt 5d."], "caution": "Some of these results are doubtful; see the notes after them.", "structure": {"cell": {"a": 2.912, "c": 6.984}, "sites": [["Mg", "1a", 0, 0, 0], ["Pt", "2h", 0.5, 0.5, 0.2619], ["Zn", "1b", 0, 0, 0.5]], "relaxed_in": "r²SCAN", "starting_structure": "a calculated one from the Alexandria database"}, "values": {"filled_shells": {"Pt 5d": {"electrons_per_atom": 9.3, "centre_eV": -3.28, "lower_mark_eV": -5.4, "upper_mark_eV": -1.7}, "Zn 3d": {"electrons_per_atom": 10.0, "centre_eV": -7.35, "lower_mark_eV": -7.7, "upper_mark_eV": -6.1}}, "states_at_the_fermi_level_per_eV_per_atom": 0.22, "mean_states_per_eV_per_atom_in_ranges_from_the_fermi_level": {"−1.5 to 0 eV": 0.35, "−0.3 to 0 eV": 0.23, "0 to 0.3 eV": 0.19, "0 to 1.5 eV": 0.25}, "shares_at_the_fermi_level_percent": {"Pt 5d": 35, "Zn 3d": 1, "the rest": 65}, "states_at_the_fermi_level_per_eV_per_atom_of_its_element": {"Pt 5d": 0.15, "Zn 3d": 0.008}}, "ground_state": {"method": "r²SCAN", "program": "our DFT code", "energy_above_hull_meV_per_atom": 5, "magnetic_order": "none"}, "notes_on_the_results": {"notes": ["Within 1.5 eV of the Fermi level the density of states, per eV and atom and averaged over about 0.1 eV, is highest (0.77) at the lower end of that range. Within 1.5 eV of the Fermi level it is lowest (0.18) at +0.40 eV.", "The rest of the states lies in shells that aren't named, such as most elements' outer s, or in no orbital, as between the atoms. At the Fermi level it is so large that the named shells are a poor description. Most metals' empty p shells aren't projected on, so their neighbours' counts and shares take in part of that weight.", "The remaining notes are on the crystal's structure and ground state.", "The crystal lies 5 meV per atom above another structure of this formula, one from OQMD in space group I4/mmm."]}, "run_times": {"this_property": ["Our DFT code, r²SCAN single point with density of states (4 atoms, 720 k-points, 4,840-point k-mesh for the density of states): 24 s on 4 vCPUs (Intel Xeon)."]}}